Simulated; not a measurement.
{"formula": "Ni3Te4", "space_group": "Fd-3m", "property": "electric field gradients and quadrupole couplings", "method": {"name": "r²SCAN", "program": "our DFT code", "known_error": "In our tests on 74 crystals, none a known magnet or with a U, 83 quadrupole couplings lay typically 10% from the measured ones, but small ones can be far off, and in four salts with nearly degenerate d orbitals Fe's Mössbauer splittings were mostly 1.6 to 3 times too large."}, "notes": ["The gradients are for atoms at rest. Vzz is the tensor's principal value of largest size. A coupling is the size of eQVzz/h, for the isotope's tabulated quadrupole moment Q (Stone, IAEA, INDC(NDS)-0833, 2021). A site's number counts its element's sites in the structure's order.", "Spin–orbit coupling is left out, which can move the gradients at and beside Te. In our tests it moved some heavy elements' by next to nothing, and Bi's in Bi₂Se₃ by over half."], "caution": "Some of these results are doubtful; see the notes after them.", "structure": {"origin_choice": 2, "cell": {"a": 10.664}, "sites": [["Ni", "8a", 0.125, 0.125, 0.125], ["Ni", "16d", 0.5, 0.5, 0.5], ["Te", "32e", 0.2582, 0.2582, 0.2582]], "relaxed_in": "r²SCAN", "starting_structure": "a calculated one from the Open Quantum Materials Database"}, "values": {"sites": {"Ni1": {"Vzz_1e21_V_per_m2": 0.0}, "Ni2": {"Vzz_1e21_V_per_m2": -2.72, "asymmetry": 0.0, "Vzz_axis": "along ⟨111⟩", "isotope": "61Ni", "quadrupole_coupling_size_MHz": 10.7, "highest_NQR_line_MHz": 5.34}, "Te": {"Vzz_1e21_V_per_m2": -2.51, "asymmetry": 0.0}}}, "ground_state": {"method": "r²SCAN", "program": "our DFT code", "energy_above_hull_meV_per_atom": 0, "magnetic_order": "ferromagnetic", "kind_of_order_is_decided_in_this_method": false}, "notes_on_the_results": {"notes": ["The run for the nuclei lost most of the crystal's weak moments, so its values aren't those of the magnetic state.", "By Löwdin's projections, Ni2's d orbitals hold 8.83 electrons, and dxy + dx²−y² − (dxz + dyz)/2 − dz² is −0.06, with z along the axis of Vzz. These counts move charge from anions to cations, so they compare only between sites with like neighbours, and to about 0.03 electron. A positive imbalance makes Vzz more positive, but uneven p orbitals, which aren't counted, often outweigh it.", "The gradient at Ni2 is less sure than the known error says. In our repeats of gradients over 0.3 × 10²¹ V/m² that passed our other checks, our DFT code's and VASP's sizes differed by over a quarter at 17 of 48 sites of Ni and 12 of 44 of Ir, against 4% of all others.", "At Te, a coarser mesh of k-points may change the gradient by up to a quarter, or by 0.04 × 10²¹ V/m² where it is small.", "The remaining notes are on the crystal's structure and ground state.", "The magnetic order is undecided, since the lowest states are too close to rank with confidence. DFT often gives a metal weak moments that the real one lacks, so this one's may not be real."]}, "run_times": {"this_property": ["Our DFT code, r²SCAN single point with electric field gradients, 2 runs (14 atoms, spin-polarised): 33 s (7×7×7 k-mesh) and 2.1 min (9×9×9 k-mesh) on 16 vCPUs (AMD EPYC).", "Our DFT code, r²SCAN single point (14 atoms, 7×7×7 k-mesh, spin-polarised): 36 s on 16 vCPUs (AMD EPYC).", "Together these used 52 vCPU-minutes."]}}